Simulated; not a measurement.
{"formula": "RbCeS2", "space_group": "R-3m", "property": "Bader charges", "method": {"name": "r²SCAN+rVV10, with Bader's analysis of the density", "program": "our DFT code", "known_error": "In our tests on over 100 crystals, our DFT code's and VASP's mean charges of an element differed by 0.01 e in the median, and by about 0.3 e at most, in perchlorates, where our DFT code's match a calculation with all the electrons."}, "notes": ["A Bader charge is not an oxidation state: in a salt it's usually smaller, and in an alloy it also counts how the atoms share the space.", "Our own script averages the atoms' charges, and gives any maximum of the density on a bond between two like atoms of a non-metal or metalloid to those atoms.", "The remaining notes are on the crystal's structure and ground state.", "r²SCAN leaves the 4f electron of trivalent Ce at the Fermi level, which can make an insulator a metal. A partly filled 4f shell has several states in r²SCAN, and a calculation can end in one that is up to 0.1 eV per atom above the lowest.", "r²SCAN+rVV10 can choose the wrong magnetic order, or give one to a crystal that really has none."], "caution": "The crystal's structure or ground state is in some doubt; see the notes after the results.", "values": {"mean_charges_e": {"Rb": 0.8, "Ce": 1.89, "S": -1.34}, "mean_basin_volumes_Å3": {"Rb": 28.2, "Ce": 20.8, "S": 34.7}}, "structure": {"cell": {"a": 4.243, "c": 22.773}, "sites": [["Rb", "3a", 0, 0, 0], ["Ce", "3b", 0, 0, 0.5], ["S", "6c", 0, 0, 0.2331]], "relaxed_in": "r²SCAN+rVV10", "starting_structure": "a measured one from the Crystallography Open Database"}, "ground_state": {"method": "r²SCAN+rVV10", "program": "our DFT code", "energy_above_hull_meV_per_atom": 0, "magnetic_order": "ferromagnetic", "kind_of_order_is_decided_in_this_method": false}, "notes_on_the_results": {"notes": ["The remaining notes are on the crystal's structure and ground state.", "The magnetic order is undecided, since the lowest states are too close to rank with confidence.", "The gap depends on the order: in r²SCAN+rVV10 and on the same k-points, another state, with opposed spins and no net moment, has a gap that is 0.07 eV wider.", "Beside the open 4f shell of trivalent Ce, the gap in r²SCAN+rVV10 usually opens at the 4f levels, and one of this size was typically a third of HSE06's in our tests."]}, "run_times": {"this_property": ["Our DFT code, r²SCAN+rVV10 single point with Bader charges (4 atoms, 512 k-points, spin-polarised): 46 s on 4 vCPUs (AMD EPYC)."]}}